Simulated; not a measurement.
{"material": "amorphous Fe₆₄B₂₆Ni₁₀", "nominal_atomic_percent": {"B": 26.0, "Fe": 64.0, "Ni": 10.0}, "how_its_cells_were_made": "The learned potential PET-OMat-S 1.0 cooled 4 melts of about 100 atoms (starting temperature 2500 to 2700 K) at 69 to 73 K/ps, with its pressure corrected to DFT's, to 45% of their starting temperature, and then to 300 K in a few ps. VASP, in r²SCAN at one k-point, with collinear spin from a ferromagnetic start, then relaxed each glass's atoms and volume at 0 K. So fast a quench leaves more disorder than a real glass has, and the composition may really crystallise or unmix.", "cell": "Number 4 of 4. One cell's values scatter about the glass's.", "atoms_in_the_cell": {"B": 26, "Fe": 64, "Ni": 10}, "structure": {"method": "A learned potential's quench, relaxed in r²SCAN by VASP.", "cubic_cell_side_angstrom": 10.004, "positions_angstrom": {"B": [[6.11, 1.07, 4.52], [0.67, 0.17, 0.48], [1.5, 2.9, 1.27], [0.62, 5.91, 0.96], [6.04, 7.51, 3.93], [2.49, 6.85, 6.0], [2.2, 5.95, 1.69], [1.95, 3.22, 8.3], [6.41, 2.77, 3.83], [4.55, 1.67, 7.22], [7.37, 4.25, 1.15], [9.11, 3.16, 6.36], [6.52, 5.7, 0.81], [4.83, 9.96, 7.7], [2.2, 9.14, 0.56], [6.57, 9.23, 1.38], [2.51, 0.08, 5.6], [7.51, 8.82, 7.03], [4.43, 8.39, 8.58], [2.07, 3.99, 4.3], [4.7, 6.54, 3.26], [1.18, 9.61, 6.68], [9.45, 7.55, 4.6], [3.83, 5.22, 9.18], [5.7, 3.04, 7.62], [9.37, 1.69, 3.59]], "Fe": [[2.4, 1.35, 7.32], [8.61, 9.61, 1.14], [9.76, 1.26, 7.19], [4.56, 0.24, 5.65], [7.37, 4.21, 5.2], [8.89, 5.64, 3.94], [3.52, 0.35, 9.25], [4.68, 4.27, 3.96], [6.43, 9.22, 9.07], [9.86, 3.48, 4.52], [7.55, 6.98, 5.42], [3.03, 8.71, 7.07], [4.56, 1.71, 3.24], [1.53, 2.14, 3.28], [9.05, 5.27, 6.69], [7.28, 0.98, 2.73], [7.67, 2.97, 7.78], [0.59, 7.05, 2.86], [8.2, 3.35, 2.83], [3.32, 4.83, 5.79], [9.18, 9.62, 3.79], [2.83, 5.99, 3.73], [6.72, 0.72, 6.88], [1.41, 8.33, 4.86], [6.93, 9.24, 4.91], [7.81, 5.01, 9.18], [0.73, 0.97, 5.1], [9.58, 3.84, 0.6], [5.3, 6.12, 5.28], [3.07, 3.68, 2.35], [8.08, 1.73, 5.16], [1.94, 4.57, 0.02], [6.63, 5.43, 3.04], [9.79, 1.65, 1.63], [1.07, 9.47, 2.43], [7.88, 7.93, 2.87], [5.82, 7.3, 1.79], [7.7, 7.0, 7.87], [9.24, 9.06, 6.07], [1.82, 5.36, 7.7], [1.31, 3.37, 6.31], [3.63, 2.84, 0.14], [0.36, 8.0, 0.58], [5.27, 9.34, 3.12], [2.65, 7.18, 9.57], [6.15, 5.12, 7.24], [4.51, 8.76, 0.62], [9.89, 6.19, 9.04], [2.98, 7.91, 2.23], [0.91, 5.77, 5.18], [5.69, 4.05, 9.56], [5.48, 6.63, 9.26], [3.79, 3.64, 7.75], [2.7, 1.03, 1.45], [3.16, 2.27, 5.12], [3.95, 8.04, 4.79], [5.62, 8.1, 6.85], [0.8, 4.56, 2.6], [3.93, 6.54, 7.46], [8.76, 1.13, 9.25], [9.94, 3.67, 8.28], [8.65, 5.87, 1.55], [5.69, 1.61, 9.02], [7.7, 7.56, 0.25]], "Ni": [[4.15, 5.57, 1.25], [5.41, 0.92, 1.14], [1.17, 1.93, 9.55], [8.97, 8.87, 8.56], [7.44, 2.36, 0.56], [1.26, 9.5, 8.71], [5.68, 3.33, 1.91], [2.93, 0.03, 3.71], [0.83, 7.53, 7.24], [5.52, 2.68, 5.68]]}}, "density": {"method": "The volume that VASP's r²SCAN gave after the learned potential's quench.", "known_error": "Against 31 measured amorphous metals it was 3% high on average, and its root-mean-square error in a change was 9%.", "g_per_cm3": 7.37}}